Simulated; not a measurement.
{"material": "NbGa₃ on ZnO(10-10)", "family": "contacts to zinc oxide and gallium oxide", "design": {"semiconductor": "ZnO", "face": "(10-10)", "contact": "NbGa3"}, "name": "NbGa₃ on ZnO(10-10)", "semiconductor": "ZnO", "semiconductor_face": "(10-10)", "contact": "NbGa3", "contact_structure": "relaxed from COD 8107412", "contact_space_group": "I4/mmm", "spin": "none, so any magnetic order is left out", "terminating_element": null, "segregated_element": null, "method": "Periodic cells of alternating semiconductor and contact, each with two interfaces and its own orientation of the contact, which takes the strain. The learned potential PET-MAD chose each cell's endings and arrangement. Our DFT code then relaxed all but the semiconductor's middle in r²SCAN (PAW, 480 eV). A barrier joins r²SCAN's Fermi level to the bulk's HSE06 band edges through the electrostatic potential in that middle, with spin–orbit coupling in the valence edge. It and the interface energy are means of the cell's two interfaces. The interface energy is against the bulk semiconductor and the strained contact, whose strain energy is the learned potential's, at the chemical potentials given, which are in the middle of any range that is left free, and against the pure element for any added atoms. That with no reservoir has each cell at the potentials that favour it least, of those that the two crystals allow. A relaxation has settled once its forces are under 0.12 eV/Å and the next step promises under 0.03 eV, or once they are under 0.35 eV/Å and two steps have gained under 0.03 eV.", "check_against_measurements": {"summary": "This method failed its comparison with measurements on such contacts. Against published electron barriers of 28 contacts on ZnO and β-Ga₂O₃, it was 0.57 eV off (root mean square), and 0.28 eV too low on average. The difference between two contacts was 0.75 eV off, which is worse than the 0.25 eV of predicting none, as it makes barriers vary with the metal far more than measured ones do. Compounds and interface energies are unchecked. That comparison came before the search was made to favour stoichiometric faces, and a rerun of most of its cases was still worse than predicting none. The calculated gaps of ZnO and β-Ga₂O₃ are only 2.50 and 4.19 eV, against a measured 3.35 (as quoted in Allen's thesis, University of Canterbury, 2008) and 4.88 (as quoted by Mock et al., Physical Review B 96, 245205, 2017), so hole barriers are probably too low. So these values are this method's, and aren't known to be a real contact's.", "properties": {}}, "notes": ["with one cell, the barrier is that of the arrangement found, and another search could give a different one", "every interface is clean and at 0 K; the search lets the outer 3 to 4 Å of each crystal mix, which for a reactive metal can take up most or all of the contact, as that may be only 11 Å thick", "the search is short and can miss the lowest arrangement, and the barriers have no image lowering or band bending", "the k-mesh is shifted to leave out the zone's centre, so states at a band's very edge aren't sampled; a negative barrier means that the Fermi level lies in the band, and its size is rough", "VASP supplied the band edges' small steps from the k-mesh to the true extrema, and the spin–orbit shift", "in choosing the cells, any more or less O than a stoichiometric face has was priced at whichever end of the semiconductor's range of chemical potentials favours it least"], "caution": "Some of these results are doubtful; see the notes after them.", "electron_barrier_eV": -0.09, "hole_barrier_eV": 2.59, "hse06_band_gap_eV": 2.5, "interface_energy_J_per_m2": 1.07, "interface_energy_with_no_reservoir_J_per_m2": 1.44, "values_are": "means over the cells", "cells_without_a_result": 0, "barrier_standard_error_eV": 0.27, "barrier_standard_error_is": "from the 0.27 eV by which such a contact's cells usually scatter", "chemical_potentials_against_the_elements_eV": {"Zn": -1.64, "O": -1.64, "Nb": -0.69, "Ga": -0.23}, "cells": [{"contact_face": "(112)", "contact_strains_percent": [-2.5, -5.1], "area_angstrom2": 50.8, "formula": "Ga36Nb13O48Zn47", "electron_barrier_eV": -0.09, "hole_barrier_eV": 2.59, "interface_energy_J_per_m2": 1.07, "rough_electron_barriers_at_the_semiconductors_upper_and_lower_faces_from_the_field_in_its_middle_eV": [-0.35, 0.16], "k_mesh": [6, 4, 1], "largest_force_eV_per_angstrom": 0.108, "relaxation_settled": true, "thickest_mixed_layer_angstrom": 0.0, "contact_atoms": 49, "contact_atoms_over_3.6_angstrom_from_the_semiconductors": 32, "structure_from_the_learned_potential": {"lattice_angstrom": [[0.0, 5.226, 0.0], [-9.716, 0.0, 0.0], [1.644, 0.261, 36.972]], "species": ["Ga", "Ga", "Nb", "Ga", "Ga", "Ga", "Nb", "Ga", "Ga", "Ga", "Ga", "Nb", "Nb", "Ga", "Ga", "Ga", "O", "O", "Zn", "Zn", "Zn", "O", "Zn", "O", "O", "O", "Zn", "Zn", "O", "Zn", "Zn", "O", "Zn", "O", "O", "O", "O", "Zn", "Zn", "Zn", "Zn", "O", "Zn", "O", "Zn", "O", "Zn", "O", "Zn", "O", "Zn", "O", "Zn", "O", "Zn", "O", "Zn", "O", "Zn", "O", "Zn", "O", "Zn", "O", "Zn", "O", "Zn", "O", "Zn", "O", "Zn", "O", "Zn", "O", "Zn", "O", "Zn", "O", "Zn", "O", "Zn", "O", "Zn", "O", "Zn", "O", "Zn", "O", "Zn", "Zn", "Zn", "O", "O", "O", "Zn", "O", "Zn", "O", "Zn", "O", "Zn", "Zn", "O", "O", "O", "Zn", "O", "Zn", "O", "Ga", "Zn", "O", "Nb", "Ga", "Ga", "Nb", "Nb", "Ga", "Ga", "Ga", "Ga", "Ga", "Nb", "Nb", "Ga", "Ga", "Ga", "Ga", "Ga", "Ga", "Ga", "Ga", "Ga", "Ga", "Nb", "Nb", "Ga", "Ga", "Ga", "Ga", "Ga", "Ga", "Nb", "Nb"], "cartesian_positions_angstrom": [[-4.59, 2.216, -14.978], [-2.126, 3.551, -14.96], [-6.97, 0.864, -15.069], [-4.573, 4.841, -14.98], [-9.422, 4.865, -14.946], [-7.069, 3.464, -14.877], [-2.112, 0.939, -15.008], [-9.382, 2.208, -14.854], [-3.253, 2.268, -12.798], [-8.082, 4.89, -12.737], [-3.23, 4.91, -12.749], [-5.601, 3.586, -12.593], [-0.904, 3.59, -12.559], [-0.713, 0.99, -12.463], [-5.889, 1.012, -12.457], [-8.107, 2.463, -11.887], [-4.981, 3.286, -10.424], [-1.51, 3.234, -10.399], [-4.862, 0.037, -10.332], [-1.618, 5.221, -10.307], [-8.08, 5.147, -10.12], [-8.111, 3.154, -10.032], [-3.255, 2.655, -9.544], [-3.241, 0.655, -9.412], [-0.018, 0.573, -9.277], [-6.447, 0.599, -9.265], [-6.402, 2.572, -9.247], [-0.08, 2.545, -9.229], [-3.242, 3.23, -7.629], [-3.241, 5.217, -7.512], [-0.015, 5.191, -7.384], [-6.454, 3.229, -7.416], [-6.46, 5.201, -7.38], [-0.026, 3.219, -7.408], [-1.657, 0.624, -6.545], [-4.819, 0.629, -6.54], [-8.098, 0.618, -6.522], [-4.799, 2.61, -6.544], [-1.685, 2.606, -6.543], [-8.095, 2.598, -6.511], [-4.853, 0.003, -4.654], [-4.85, 3.247, -4.691], [-1.624, 0.003, -4.657], [-1.628, 3.246, -4.691], [-8.097, -0.002, -4.639], [-8.097, 3.248, -4.663], [-6.478, 2.62, -3.74], [-6.478, 0.64, -3.74], [-3.239, 2.62, -3.74], [-3.239, 0.64, -3.74], [0.0, 2.62, -3.74], [0.0, 0.64, -3.74], [-3.239, 0.008, -1.87], [-3.239, 3.253, -1.87], [0.0, 0.008, -1.87], [0.0, 3.253, -1.87], [-6.478, 0.008, -1.87], [-6.478, 3.253, -1.87], [-4.858, 2.62, -0.935], [-4.858, 0.64, -0.935], [-1.619, 2.62, -0.935], [-1.619, 0.64, -0.935], [-8.097, 2.62, -0.935], [-8.097, 0.64, -0.935], [-1.619, 0.008, 0.935], [-1.619, 3.253, 0.935], [-8.097, 0.008, 0.935], [-8.097, 3.253, 0.935], [-4.858, 0.008, 0.935], [-4.858, 3.253, 0.935], [-3.239, 2.62, 1.87], [-3.239, 0.64, 1.87], [0.0, 2.62, 1.87], [0.0, 0.64, 1.87], [-6.478, 2.62, 1.87], [-6.478, 0.64, 1.87], [0.0, 0.008, 3.74], [0.0, 3.253, 3.74], [-6.478, 0.008, 3.74], [-6.478, 3.253, 3.74], [-3.239, 0.008, 3.74], [-3.239, 3.253, 3.74], [-1.624, 2.614, 4.64], [-1.626, 0.633, 4.695], [-8.094, 2.608, 4.629], [-8.097, 0.634, 4.673], [-4.854, 2.618, 4.654], [-4.853, 0.635, 4.698], [-8.087, 5.203, 6.511], [-1.678, 5.217, 6.538], [-4.82, 5.219, 6.542], [-8.084, 3.226, 6.522], [-1.651, 3.237, 6.536], [-4.82, 3.237, 6.554], [-0.006, 2.571, 7.337], [-0.014, 0.603, 7.425], [-6.458, 2.581, 7.403], [-6.468, 0.607, 7.451], [-3.231, 2.593, 7.486], [-3.247, 0.614, 7.601], [-0.1, 5.212, 9.25], [-6.374, 5.189, 9.278], [-0.05, 3.206, 9.243], [-6.439, 3.213, 9.282], [-3.124, 3.272, 9.428], [-3.272, 0.086, 9.518], [-8.117, 0.547, 10.127], [-8.074, 2.686, 10.232], [-1.554, 0.819, 10.284], [-1.546, 2.692, 10.318], [-4.832, 2.674, 10.368], [-4.952, 0.701, 10.382], [-8.145, 0.037, 12.022], [-0.813, 3.845, 12.455], [-5.77, 3.77, 12.486], [-5.656, 1.135, 12.635], [-0.95, 1.198, 12.689], [-8.157, 2.616, 12.725], [-3.349, 2.494, 12.814], [-3.285, 5.056, 12.821], [-6.866, 5.039, 14.791], [-9.102, 1.131, 14.81], [-9.295, 3.76, 14.988], [-4.435, 3.774, 15.058], [-1.967, 2.49, 15.037], [-6.817, 2.491, 15.024], [-4.411, 1.156, 15.017], [-1.963, 5.098, 15.038], [-0.672, 5.12, 17.312], [-5.565, 5.113, 17.308], [-3.095, 3.791, 17.337], [-7.961, 3.805, 17.306], [-0.67, 2.475, 17.335], [-5.543, 2.481, 17.353], [-7.985, 1.191, 17.293], [-3.115, 1.178, 17.355], [-9.058, 2.514, 19.702], [-4.224, 2.501, 19.674], [-1.781, 1.189, 19.668], [-6.67, 1.191, 19.634], [-9.075, 5.102, 19.65], [-4.224, 5.086, 19.658], [-6.647, 3.806, 19.66], [-1.78, 3.801, 19.65]]}, "structure_relaxed_in_r2scan": {"lattice_angstrom": [[0.0, 5.226, 0.0], [-9.716, 0.0, 0.0], [1.584, 0.29, 37.052]], "species": ["Ga", "Ga", "Nb", "Ga", "Ga", "Ga", "Nb", "Ga", "Ga", "Ga", "Ga", "Nb", "Nb", "Ga", "Ga", "Ga", "O", "O", "Zn", "Zn", "Zn", "O", "Zn", "O", "O", "O", "Zn", "Zn", "O", "Zn", "Zn", "O", "Zn", "O", "O", "O", "O", "Zn", "Zn", "Zn", "Zn", "O", "Zn", "O", "Zn", "O", "Zn", "O", "Zn", "O", "Zn", "O", "Zn", "O", "Zn", "O", "Zn", "O", "Zn", "O", "Zn", "O", "Zn", "O", "Zn", "O", "Zn", "O", "Zn", "O", "Zn", "O", "Zn", "O", "Zn", "O", "Zn", "O", "Zn", "O", "Zn", "O", "Zn", "O", "Zn", "O", "Zn", "O", "Zn", "Zn", "Zn", "O", "O", "O", "Zn", "O", "Zn", "O", "Zn", "O", "Zn", "Zn", "O", "O", "O", "Zn", "O", "Zn", "O", "Ga", "Zn", "O", "Nb", "Ga", "Ga", "Nb", "Nb", "Ga", "Ga", "Ga", "Ga", "Ga", "Nb", "Nb", "Ga", "Ga", "Ga", "Ga", "Ga", "Ga", "Ga", "Ga", "Ga", "Ga", "Nb", "Nb", "Ga", "Ga", "Ga", "Ga", "Ga", "Ga", "Nb", "Nb"], "cartesian_positions_angstrom": [[-4.574, 2.186, -15.073], [-2.098, 3.514, -14.998], [-6.947, 0.832, -15.075], [-4.561, 4.807, -15.037], [-9.407, 4.822, -15.01], [-7.062, 3.432, -14.861], [-2.088, 0.895, -15.042], [-9.36, 2.17, -14.886], [-3.268, 2.222, -12.897], [-8.118, 4.858, -12.754], [-3.247, 4.888, -12.821], [-5.56, 3.547, -12.552], [-0.985, 3.553, -12.516], [-0.784, 0.957, -12.472], [-5.96, 0.973, -12.446], [-8.123, 2.436, -11.91], [-4.968, 3.315, -10.413], [-1.511, 3.303, -10.359], [-4.884, 0.075, -10.335], [-1.602, 5.288, -10.296], [-8.068, 5.221, -10.188], [-8.11, 3.219, -10.046], [-3.245, 2.684, -9.556], [-3.253, 0.689, -9.421], [0.003, 0.618, -9.268], [-6.444, 0.638, -9.25], [-6.426, 2.61, -9.264], [-0.054, 2.589, -9.238], [-3.243, 3.256, -7.624], [-3.244, 5.243, -7.536], [-0.007, 5.214, -7.407], [-6.452, 3.248, -7.412], [-6.46, 5.222, -7.397], [-0.025, 3.242, -7.396], [-1.656, 0.638, -6.546], [-4.817, 0.642, -6.532], [-8.095, 0.635, -6.511], [-4.8, 2.621, -6.554], [-1.685, 2.619, -6.553], [-8.093, 2.611, -6.519], [-4.853, 0.005, -4.666], [-4.85, 3.25, -4.683], [-1.624, 0.008, -4.673], [-1.629, 3.251, -4.683], [-8.097, -0.0, -4.649], [-8.096, 3.251, -4.655], [-6.478, 2.62, -3.74], [-6.478, 0.64, -3.74], [-3.239, 2.62, -3.74], [-3.239, 0.64, -3.74], [0.0, 2.62, -3.74], [0.0, 0.64, -3.74], [-3.239, 0.008, -1.87], [-3.239, 3.253, -1.87], [0.0, 0.008, -1.87], [0.0, 3.253, -1.87], [-6.478, 0.008, -1.87], [-6.478, 3.253, -1.87], [-4.858, 2.62, -0.935], [-4.858, 0.64, -0.935], [-1.619, 2.62, -0.935], [-1.619, 0.64, -0.935], [-8.097, 2.62, -0.935], [-8.097, 0.64, -0.935], [-1.619, 0.008, 0.935], [-1.619, 3.253, 0.935], [-8.097, 0.008, 0.935], [-8.097, 3.253, 0.935], [-4.858, 0.008, 0.935], [-4.858, 3.253, 0.935], [-3.239, 2.62, 1.87], [-3.239, 0.64, 1.87], [0.0, 2.62, 1.87], [0.0, 0.64, 1.87], [-6.478, 2.62, 1.87], [-6.478, 0.64, 1.87], [0.0, 0.008, 3.74], [0.0, 3.253, 3.74], [-6.478, 0.008, 3.74], [-6.478, 3.253, 3.74], [-3.239, 0.008, 3.74], [-3.239, 3.253, 3.74], [-1.625, 2.615, 4.652], [-1.626, 0.637, 4.681], [-8.094, 2.608, 4.638], [-8.096, 0.636, 4.66], [-4.854, 2.621, 4.672], [-4.853, 0.638, 4.688], [-8.079, 5.203, 6.507], [-1.675, 5.223, 6.538], [-4.809, 5.227, 6.549], [-8.076, 3.229, 6.514], [-1.64, 3.244, 6.529], [-4.818, 3.243, 6.56], [0.004, 2.581, 7.354], [-0.005, 0.612, 7.404], [-6.457, 2.586, 7.429], [-6.465, 0.612, 7.436], [-3.221, 2.612, 7.511], [-3.236, 0.632, 7.588], [-0.09, 5.207, 9.228], [-6.353, 5.189, 9.271], [-0.012, 3.213, 9.247], [-6.466, 3.218, 9.298], [-3.092, 3.306, 9.424], [-3.258, 0.113, 9.532], [-8.107, 0.514, 10.108], [-8.068, 2.613, 10.272], [-1.526, 0.841, 10.258], [-1.519, 2.716, 10.312], [-4.823, 2.708, 10.352], [-4.938, 0.758, 10.322], [-8.109, 0.032, 12.019], [-0.8, 3.878, 12.494], [-5.686, 3.793, 12.502], [-5.691, 1.154, 12.708], [-0.922, 1.245, 12.682], [-8.139, 2.617, 12.792], [-3.344, 2.525, 12.803], [-3.27, 5.076, 12.822], [-6.89, 5.042, 14.84], [-9.129, 1.126, 14.848], [-9.307, 3.757, 15.011], [-4.442, 3.787, 15.07], [-1.974, 2.492, 15.059], [-6.829, 2.482, 15.088], [-4.406, 1.171, 15.035], [-1.97, 5.111, 15.068], [-0.688, 5.115, 17.355], [-5.581, 5.112, 17.344], [-3.115, 3.792, 17.367], [-7.975, 3.797, 17.333], [-0.683, 2.47, 17.366], [-5.556, 2.478, 17.39], [-7.996, 1.182, 17.335], [-3.127, 1.178, 17.375], [-9.085, 2.506, 19.72], [-4.257, 2.499, 19.694], [-1.826, 1.181, 19.706], [-6.72, 1.18, 19.708], [-9.099, 5.087, 19.674], [-4.258, 5.09, 19.687], [-6.667, 3.79, 19.697], [-1.805, 3.792, 19.693]]}}], "notes_on_the_results": {"notes": ["at electron barriers under 0.37 eV the Fermi level is inside r²SCAN's own conduction band, whose electrons may hold the barrier up", "the search could add or remove atoms at the chemical potentials given, as if from a reservoir, and the interface energy includes what that gained; had the two crystals been their only source, with pure elements left over, the same cells would give 1.44 J/m², or less if those elements reacted in turn"]}, "run_times": ["structure search with the learned potential PET-MAD (144 atoms): 778 s on 16 vCPUs (AMD EPYC).", "r²SCAN relaxation in our DFT code (144 atoms): 249 s on 16 vCPUs (AMD EPYC).", "r²SCAN single point in our DFT code (144 atoms): 1,321 s on 16 vCPUs (Intel Xeon)."]}